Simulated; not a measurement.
{"defect": "a vacancy of Si", "place": "7.5 Å into the Si from interface 1, the (001) interface of Si₀.₅Ge₀.₅ under Si", "stack": "Si₀.₅Ge₀.₅ on Si(001)", "series": ["the vacancy at site 180 in a stack of Si₀.₇₅Ge₀.₂₅ on Si(001), and in stacks of the same bonding, by the alloy's share of Ge"], "model": "The clean cell has 240 atoms and is 12.2 × 12.2 Å in the plane. It repeats 17 Å of Si₀.₅Ge₀.₅ and 16 Å of Si, with no vacuum. The cell is a coherent (001) superlattice of 17 Å of Si₀.₅Ge₀.₅ and 16 Å of Si, with Si's r²SCAN lattice constant in the plane (a = 5.444 Å). The Si₀.₅Ge₀.₅ is compressed by 1.9%. The alloy is quasi-random, with nearly its mean composition in each plane, and its band edges are those of a small cell that was chosen to match larger random ones'. It was built from the ideal lattices, and r²SCAN relaxed its atoms and, with the alloy ordered, its period.", "method": "Plane-wave PAW DFT in our DFT code, with waves that fade out about a cutoff of 510 eV and end at 561, the one k-point (¼, ¼, ¼) and 0.01 eV of Gaussian smearing. The meta-GGA r²SCAN and the screened hybrid HSE06 each relaxed all the atoms, at a fixed lattice. The learned potential PET-MAD, which knows no charge, relaxed 64 starts near this site and proposed 32 forms. Rough neutral single points, and then the relaxed states' orbitals, suggested which charges could be stable with the Fermi level between about -0.5 and 1.1 eV on HSE06's scale below. No charge past ±4 was tried, nor past ±2 in a cell that differs from the clean one only by an O atom or an added H. r²SCAN relaxed the likeliest forms, and some that were built by rule, with the charge +2, +1, 0, −1, −2, −3 or −4. In each charge that it held, it also relaxed any new form among the lowest two that another learned potential found from those forms and 32 or more distortions. That search had two rounds, whose starts and forms are counted together, repeats included. The second had more and other distortions, and handed up to twice as many forms to r²SCAN. HSE06 relaxed the lowest of them and further starts, with the charge +2, +1, 0, −1 or −2. Each charge's lowest state was then solved again, in every functional, with a free spin and a search for lower electronic states. A charge counts only if it stays at the defect. Its periodic images are removed by this study's own solution of Komsa and Pasquarello's model, with a Gaussian charge and a fitted dipole between layers of calculated permittivity, lined up at the far atoms. As a check, HSE06 relaxed each state again in a cell of twice the area, without that search. A layer's band edges are calculated apart, in the same functional on a k-mesh, and lined up by the potential at its inner atoms. They are the bulk material's, and lack a thin layer's confinement, though a monolayer's are those of the lone sheet. A crystal's have r²SCAN's shift from spin–orbit coupling, which nothing else has, and a glass's lie in the tails of its bands. No energy has vibrations or temperature.", "known_errors": "Against 10 measured levels of dangling bonds at Si and SiC under SiO₂, HSE06 was 0.58 eV off on average (28% of the gap). That failed our check, as it did no better between like cases than predicting no change. On Si its +1/0 levels were on average 0.31 eV too low (28%), and its 0/−1 levels 0.13 eV too high (12%). On SiC those of a C adatom over a second-layer C, which may not be the measured centre, were 2.01 eV too high (62%). Against 46 measured levels of main-group defects in bulk crystals, placed in the middle of such stacks' channels, HSE06 gave a value for 43, and was 0.13 eV off on average (7% of the gap). That missed our marks, but beat predicting no change between like cases. Against 24 measured levels of transition metals placed likewise, HSE06 was 0.18 eV off on average (13% of the gap). That passed our check. Against 7 measured valence offsets of heterojunctions, HSE06 was 0.12 eV off on average (23% of their size). That missed our marks, but beat predicting no change between like cases. HSE06's isotropic hyperfine couplings were a median of 22% from 9 measured ones. That missed our marks, but beat predicting no change between like cases. This stack's HSE06 barrier for holes from Si₀.₅Ge₀.₅ into Si, as a mean over its interfaces, is 0.15 eV (42%) over one laboratory's measurement. A 4×4 k-mesh moved r²SCAN's formation energies of seven defects by up to 0.03 eV (about 1%) in a stack on Si that is 12 Å wide, and a Si vacancy's by 0.18 eV (about 5%) in one of 11 Å. The search for forms had one round unless the method says two, and it can miss a lower one, above all in a glass. After one round, a harder search put some charge over 0.1 eV lower in r²SCAN in 18 of 70 random defects, by 0.55 eV on average (19% of those formation energies) and up to 1.3. After two, a third round did so in 8 of 50 others, by 0.47 eV on average (23% of those formation energies) and up to 1.0. A state with fewer than two unpaired electrons had our DFT code's light search for lower electronic states, and its standard one lowered none of 180 such states. In 139 defects, VASP's r²SCAN levels on the same structures differed by 0.02 eV on average (0.8% of the first layer's HSE06 gap).", "notes": ["In HSE06 the conduction band of Si reaches into the gap of Si₀.₅Ge₀.₅, to 0.61 eV, so a level or a Fermi level over that lies in that band.", "At a level outside the gap of Si₀.₅Ge₀.₅, one of the two charges would in time give its carrier to those bands. It stays at the defect here, since this thin cell's gap is wider or its own atoms hold it."], "conventions": "Edges, levels and orbitals count from each functional's own valence edge of Si₀.₅Ge₀.₅, where that layer comes nearest to the defect. A formation energy has the Fermi level there, and exchanges atoms with Si. A solid element has its r²SCAN structure, a dense k-mesh, and no spin unless it's Cr, Mn, Fe, Co or Ni. Atoms keep their numbers in the clean stack. The near atoms' places count from the defect's centre, with z across the layers. Each is at its periodic image nearest that, so a bond may cross the cell's edge. An IAO charge is an atom's charge in our DFT code's intrinsic atomic orbitals. A distortion includes any shift of whole layers against each other, which so small a cell can exaggerate.", "the_site_in_the_clean_stack_in_HSE06": {"atoms": [{"atom": "Si180", "bonds_angstrom": ["Si 2.355", "Si 2.357", "Si 2.357", "Si 2.357"], "bond_angles_degrees": [109.2, 109.4, 109.5, 109.5, 109.5, 109.6], "iao_charge": 0.0}], "distances_between_its_neighbours_angstrom": [3.84, 3.85, 3.85, 3.85, 3.85, 3.85]}, "band_edges_eV": {"HSE06": {"Si₀.₅Ge₀.₅": {"valence": 0.0, "conduction": 0.73}, "Si": {"valence": -0.51, "conduction": 0.61}}, "HISS": {"Si₀.₅Ge₀.₅": {"valence": 0.0, "conduction": 0.98}, "Si": {"valence": -0.55, "conduction": 0.86}}, "TASK": {"Si₀.₅Ge₀.₅": {"valence": 0.0, "conduction": 0.72}, "Si": {"valence": -0.49, "conduction": 0.51}}, "r²SCAN": {"Si₀.₅Ge₀.₅": {"valence": 0.0, "conduction": 0.42}, "Si": {"valence": -0.48, "conduction": 0.28}}, "G₀W₀ from HSE06, in the bulk crystal, on HSE06's scale, with no like correction to the defect's levels": {"known_error": "G₀W₀'s edges aren't shown to be better than the hybrids'. It has no vertex terms or vibrations, its gap of Si is 1.41 eV, or 26% over the 1.12 measured at room temperature, and a start from r²SCAN made seven crystals' gaps 6 to 15% narrower.", "Si₀.₅Ge₀.₅": {"valence": -0.55, "conduction": 0.42}, "Si": {"valence": -1.06, "conduction": 0.35}}}, "lowest held charges as the Fermi level rises through the gap of Si₀.₅Ge₀.₅": {"HSE06": ["0", "−1", "−2"], "HISS": ["0", "−1", "−2"], "TASK": ["0", "−1", "−2"], "r²SCAN": ["0", "−1", "−2"]}, "charge_transition_levels": [{"charges": "+2/+1", "eV": {"HSE06": -0.41, "HISS": -0.34, "TASK": -0.49, "r²SCAN": -0.45}, "against Si₀.₅Ge₀.₅": {"under the valence edge": ["HSE06", "HISS", "TASK", "r²SCAN"]}, "in_HSE06": {"both_charges_can_be_the_lowest": true, "mass_weighted_distortion_angstrom_root_u": 4.0, "from the edges of Si₀.₅Ge₀.₅, eV": {"over_valence": -0.41, "under_conduction": 1.15}, "from the edges of Si, eV": {"over_valence": 0.1, "under_conduction": 1.02}, "at the fixed atoms of charge +2": {"vertical_level_eV": -0.3, "relaxation_energy_eV": 0.11}, "eV in a cell of twice the area": -0.43}}, {"charges": "+1/0", "eV": {"HSE06": -0.36, "HISS": -0.07, "TASK": -0.48, "r²SCAN": -0.39}, "against Si₀.₅Ge₀.₅": {"under the valence edge": ["HSE06", "HISS", "TASK", "r²SCAN"]}, "in_HSE06": {"both_charges_can_be_the_lowest": true, "mass_weighted_distortion_angstrom_root_u": 5.7, "from the edges of Si₀.₅Ge₀.₅, eV": {"over_valence": -0.36, "under_conduction": 1.1}, "from the edges of Si, eV": {"over_valence": 0.15, "under_conduction": 0.98}, "at the fixed atoms of charge +1": {"vertical_level_eV": -0.19, "relaxation_energy_eV": 0.17}, "eV in a cell of twice the area": -0.39}}, {"charges": "0/−1", "eV": {"HSE06": 0.22, "HISS": 0.35, "TASK": 0.13, "r²SCAN": 0.04}, "against Si₀.₅Ge₀.₅": {"in the gap": ["HSE06", "HISS", "TASK", "r²SCAN"]}, "in_HSE06": {"both_charges_can_be_the_lowest": true, "mass_weighted_distortion_angstrom_root_u": 3.6, "from the edges of Si₀.₅Ge₀.₅, eV": {"over_valence": 0.22, "under_conduction": 0.51}, "from the edges of Si, eV": {"over_valence": 0.74, "under_conduction": 0.39}, "at the fixed atoms of charge 0": {"vertical_level_eV": 0.45, "relaxation_energy_eV": 0.23}, "at the fixed atoms of charge −1": {"vertical_level_eV": 0.07, "relaxation_energy_eV": 0.15}, "eV in a cell of twice the area": 0.23}}, {"charges": "−1/−2", "eV": {"HSE06": 0.36, "HISS": 0.67, "TASK": 0.18, "r²SCAN": 0.16}, "against Si₀.₅Ge₀.₅": {"in the gap": ["HSE06", "HISS", "TASK", "r²SCAN"]}, "in_HSE06": {"both_charges_can_be_the_lowest": true, "mass_weighted_distortion_angstrom_root_u": 6.0, "note": "The two charges differ in their bonds, so the distortion and any relaxation energy include that rebonding, which may have a barrier.", "from the edges of Si₀.₅Ge₀.₅, eV": {"over_valence": 0.36, "under_conduction": 0.38}, "from the edges of Si, eV": {"over_valence": 0.87, "under_conduction": 0.26}, "at the fixed atoms of charge −1": {"vertical_level_eV": 0.73, "relaxation_energy_eV": 0.37}, "at the fixed atoms of charge −2": {"vertical_level_eV": 0.18, "relaxation_energy_eV": 0.18}, "eV in a cell of twice the area": 0.37}}], "U = E(q+1) + E(q−1) − 2E(q), in eV, by q": {"+1": {"HSE06": 0.05, "HISS": 0.27, "TASK": 0.01, "r²SCAN": 0.06}, "0": {"HSE06": 0.59, "HISS": 0.42, "TASK": 0.6, "r²SCAN": 0.43}, "−1": {"HSE06": 0.13, "HISS": 0.32, "TASK": 0.05, "r²SCAN": 0.12}}, "charge_states": [{"charge": "+2", "formation_energy_eV": {"HSE06": 4.96, "HISS": 5.25, "r²SCAN": 4.84}, "in_HSE06": {"net_spin_moment_mu_B": 0, "atoms": [{"atom": "Si190", "bonds_angstrom": {"Si196": 2.346, "Si173": 2.348, "Si192": 2.349}, "bond_angles_degrees": [110.3, 110.5, 110.6], "iao_charge": 0.02, "iao_charge_in_the_clean_stack": 0.0}, {"atom": "Si170", "bonds_angstrom": {"Si160": 2.346, "Si172": 2.349, "Si152": 2.349}, "bond_angles_degrees": [110.6, 110.7, 110.9], "iao_charge": 0.03, "iao_charge_in_the_clean_stack": 0.0}, {"atom": "Si165", "bonds_angstrom": {"Si156": 2.349, "Si171": 2.35, "Si155": 2.35}, "bond_angles_degrees": [110.9, 110.9, 111.2], "iao_charge": 0.04, "iao_charge_in_the_clean_stack": 0.0}, {"atom": "Si185", "bonds_angstrom": {"Si200": 2.346, "Si175": 2.347, "Si195": 2.349}, "bond_angles_degrees": [110.9, 111.0, 111.1], "iao_charge": 0.04, "iao_charge_in_the_clean_stack": 0.0}], "distances_across_the_defect_angstrom": {"Si190–Si170": 3.86, "Si190–Si165": 3.87, "Si190–Si185": 3.87, "Si170–Si165": 3.88, "Si170–Si185": 3.88, "Si165–Si185": 3.89}, "largest_move_of_a_host_atom_angstrom": {"within 5 Å": 0.04, "beyond": 0.03}, "localised_orbitals": [{"eV": -0.22, "spin": "both", "filling": 0.0, "share_on_the_near_atoms": 0.62, "largest_shares": {"Si165": 0.14, "Si170": 0.14, "Si185": 0.1, "Si190": 0.06}}, {"eV": -0.19, "spin": "both", "filling": 0.0, "share_on_the_near_atoms": 0.62, "largest_shares": {"Si185": 0.14, "Si165": 0.14, "Si170": 0.1, "Si190": 0.05}}, {"eV": -0.17, "spin": "both", "filling": 0.0, "share_on_the_near_atoms": 0.61, "largest_shares": {"Si190": 0.2, "Si185": 0.09, "Si170": 0.09, "Si165": 0.05}}], "included_correction_for_periodic_images_eV": 0.14, "near_atoms_angstrom": {"Si190": [1.83, 0.61, 1.36], "Si170": [0.61, -1.84, -1.37], "Si165": [-0.62, 1.84, -1.37], "Si185": [-1.84, -0.62, 1.38], "Si192": [2.41, -1.23, 2.7], "Si152": [2.43, -1.18, -2.7], "Si196": [1.18, 2.43, 2.7], "Si173": [3.62, 1.22, -0.03], "Si155": [-2.43, 1.17, -2.7], "Si175": [-3.62, -1.22, -0.03], "Si171": [-1.22, 3.62, 0.03], "Si160": [-1.23, -2.42, -2.69], "Si172": [1.22, -3.62, 0.03], "Si156": [1.24, 2.41, -2.7], "Si195": [-2.41, 1.24, 2.71], "Si200": [-1.17, -2.43, 2.71], "Si145": [-1.82, -0.62, -4.09]}}, "change of HSE06's formation energy in a cell of twice the area, eV": 0.06}, {"charge": "+1", "formation_energy_eV": {"HSE06": 4.55, "HISS": 4.91, "r²SCAN": 4.39}, "in_HSE06": {"net_spin_moment_mu_B": 1, "atoms": [{"atom": "Si190", "bonds_angstrom": {"Si192": 2.365, "Si173": 2.378, "Si196": 2.444}, "bond_angles_degrees": [101.1, 102.7, 107.4], "iao_charge": -0.02, "iao_charge_in_the_clean_stack": 0.0}, {"atom": "Si170", "bonds_angstrom": {"Si172": 2.362, "Si152": 2.379, "Si160": 2.444}, "bond_angles_degrees": [101.6, 102.8, 107.7], "iao_charge": -0.02, "iao_charge_in_the_clean_stack": 0.0}, {"atom": "Si165", "bonds_angstrom": {"Si171": 2.336, "Si155": 2.339, "Si156": 2.351}, "bond_angles_degrees": [109.7, 109.7, 109.8], "iao_charge": -0.07, "iao_charge_in_the_clean_stack": 0.0}, {"atom": "Si185", "bonds_angstrom": {"Si175": 2.328, "Si195": 2.331, "Si200": 2.333}, "bond_angles_degrees": [113.4, 115.1, 115.2], "iao_charge": 0.14, "iao_charge_in_the_clean_stack": 0.0}], "distances_across_the_defect_angstrom": {"Si190–Si170": 3.14, "Si190–Si165": 3.69, "Si170–Si165": 3.72, "Si190–Si185": 3.83, "Si170–Si185": 3.84, "Si165–Si185": 4.05}, "largest_move_of_a_host_atom_angstrom": {"within 5 Å": 0.36, "beyond": 0.14}, "hirshfeld_spins": {"Si165": 0.44}, "hyperfine_couplings_MHz": [{"atom": "Si165", "isotope": "Si-29", "isotropic": -287.7, "principal_values": [-398.4, -232.8, -231.9]}, {"atom": "Si170", "isotope": "Si-29", "isotropic": -69.2, "principal_values": [-81.2, -64.3, -62.1]}, {"atom": "Si190", "isotope": "Si-29", "isotropic": -48.3, "principal_values": [-55.1, -45.9, -43.9]}, {"atom": "Si171", "isotope": "Si-29", "isotropic": -3.1, "principal_values": [-9.1, -1.1, 1.0]}], "localised_orbitals": [{"eV": -0.11, "spin": "down", "filling": 0.0, "share_on_the_near_atoms": 0.61, "largest_shares": {"Si185": 0.32}}, {"eV": -0.07, "spin": "up", "filling": 0.0, "share_on_the_near_atoms": 0.61, "largest_shares": {"Si185": 0.36}}, {"eV": 0.17, "spin": "up", "filling": 0.0, "share_on_the_near_atoms": 0.63, "largest_shares": {"Si190": 0.2, "Si170": 0.19, "Si196": 0.06, "Si160": 0.06}}], "included_correction_for_periodic_images_eV": 0.04, "near_atoms_angstrom": {"Si190": [1.68, 0.38, 1.12], "Si170": [0.69, -1.62, -1.09], "Si165": [-0.63, 1.86, -1.36], "Si185": [-1.99, -0.68, 1.49], "Si196": [1.16, 2.29, 2.56], "Si160": [-1.13, -2.3, -2.56], "Si173": [3.59, 1.18, -0.04], "Si152": [2.43, -1.17, -2.66], "Si192": [2.41, -1.25, 2.66], "Si172": [1.25, -3.62, 0.03], "Si156": [1.21, 2.45, -2.7], "Si155": [-2.43, 1.24, -2.72], "Si195": [-2.43, 1.25, 2.72], "Si175": [-3.66, -1.21, -0.04], "Si171": [-1.24, 3.66, -0.01], "Si200": [-1.17, -2.48, 2.73], "Si145": [-1.8, -0.6, -4.05]}}, "change of HSE06's formation energy in a cell of twice the area, eV": 0.04}, {"charge": "0", "formation_energy_eV": {"HSE06": 4.19, "HISS": 4.84, "r²SCAN": 4.0}, "in_HSE06": {"net_spin_moment_mu_B": 0, "atoms": [{"atom": "Si190", "bonds_angstrom": {"Si173": 2.358, "Si192": 2.36, "Si196": 2.504}, "bond_angles_degrees": [99.4, 100.4, 107.4], "iao_charge": -0.01, "iao_charge_in_the_clean_stack": 0.0}, {"atom": "Si170", "bonds_angstrom": {"Si152": 2.356, "Si172": 2.358, "Si160": 2.491}, "bond_angles_degrees": [99.8, 99.8, 107.6], "iao_charge": -0.03, "iao_charge_in_the_clean_stack": 0.0}, {"atom": "Si165", "bonds_angstrom": {"Si155": 2.357, "Si171": 2.358, "Si156": 2.493}, "bond_angles_degrees": [99.9, 100.1, 107.7], "iao_charge": -0.02, "iao_charge_in_the_clean_stack": 0.0}, {"atom": "Si185", "bonds_angstrom": {"Si175": 2.357, "Si195": 2.36, "Si200": 2.502}, "bond_angles_degrees": [99.6, 100.5, 107.5], "iao_charge": -0.02, "iao_charge_in_the_clean_stack": 0.0}], "distances_across_the_defect_angstrom": {"Si190–Si170": 2.95, "Si165–Si185": 2.97, "Si190–Si185": 3.51, "Si190–Si165": 3.51, "Si170–Si185": 3.52, "Si170–Si165": 3.55}, "largest_move_of_a_host_atom_angstrom": {"within 5 Å": 0.45, "beyond": 0.17}, "localised_orbitals": [{"eV": 0.46, "spin": "both", "filling": 0.0, "share_on_the_near_atoms": 0.63, "largest_shares": {"Si185": 0.14, "Si165": 0.13, "Si190": 0.06, "Si170": 0.06}}, {"eV": 0.5, "spin": "both", "filling": 0.0, "share_on_the_near_atoms": 0.61, "largest_shares": {"Si190": 0.13, "Si170": 0.13, "Si165": 0.06, "Si185": 0.06}}], "included_correction_for_periodic_images_eV": 0.0, "near_atoms_angstrom": {"Si190": [1.73, 0.3, 1.04], "Si185": [-1.73, -0.31, 1.05], "Si170": [0.8, -1.59, -1.03], "Si165": [-0.79, 1.59, -1.04], "Si196": [1.16, 2.25, 2.5], "Si160": [-1.09, -2.29, -2.5], "Si156": [1.09, 2.29, -2.51], "Si200": [-1.16, -2.25, 2.52], "Si155": [-2.46, 1.21, -2.67], "Si152": [2.46, -1.22, -2.66], "Si192": [2.45, -1.25, 2.66], "Si175": [-3.64, -1.17, -0.02], "Si173": [3.65, 1.16, -0.02], "Si195": [-2.45, 1.25, 2.67], "Si171": [-1.28, 3.64, 0.02], "Si172": [1.28, -3.64, 0.02], "Si145": [-1.8, -0.61, -4.0]}}, "change of HSE06's formation energy in a cell of twice the area, eV": 0.01, "higher_forms_without_the_electronic_search": {"HSE06": [{"eV_higher": 0.06, "net_spin_moment_mu_B": 2}], "r²SCAN": [{"eV_higher": 0.02, "net_spin_moment_mu_B": 2}, {"eV_higher": 0.06, "net_spin_moment_mu_B": 0}]}}, {"charge": "−1", "formation_energy_eV": {"HSE06": 4.41, "HISS": 5.18, "r²SCAN": 4.04}, "in_HSE06": {"net_spin_moment_mu_B": 1, "atoms": [{"atom": "Si190", "bonds_angstrom": {"Si173": 2.384, "Si192": 2.386, "Si196": 2.522}, "bond_angles_degrees": [97.1, 97.9, 105.7], "iao_charge": 0.04, "iao_charge_in_the_clean_stack": 0.0}, {"atom": "Si170", "bonds_angstrom": {"Si172": 2.376, "Si152": 2.376, "Si160": 2.509}, "bond_angles_degrees": [97.9, 98.2, 107.0], "iao_charge": 0.02, "iao_charge_in_the_clean_stack": 0.0}, {"atom": "Si165", "bonds_angstrom": {"Si171": 2.348, "Si155": 2.353, "Si156": 2.397}, "bond_angles_degrees": [102.8, 103.4, 104.1], "iao_charge": -0.17, "iao_charge_in_the_clean_stack": 0.0}, {"atom": "Si185", "bonds_angstrom": {"Si175": 2.349, "Si195": 2.351, "Si200": 2.4}, "bond_angles_degrees": [103.4, 104.4, 104.5], "iao_charge": -0.15, "iao_charge_in_the_clean_stack": 0.0}], "distances_across_the_defect_angstrom": {"Si190–Si170": 2.75, "Si165–Si185": 3.39, "Si190–Si165": 3.41, "Si190–Si185": 3.44, "Si170–Si185": 3.48, "Si170–Si165": 3.49}, "largest_move_of_a_host_atom_angstrom": {"within 5 Å": 0.56, "beyond": 0.22}, "hirshfeld_spins": {"Si185": 0.25, "Si165": 0.21, "Si200": 0.06, "Si156": 0.05}, "hyperfine_couplings_MHz": [{"atom": "Si185", "isotope": "Si-29", "isotropic": -363.4, "principal_values": [-420.6, -336.6, -333.1]}, {"atom": "Si165", "isotope": "Si-29", "isotropic": -332.0, "principal_values": [-378.7, -310.5, -306.9]}, {"atom": "Si156", "isotope": "Si-29", "isotropic": -44.6, "principal_values": [-56.0, -39.9, -37.9]}, {"atom": "Si200", "isotope": "Si-29", "isotropic": -43.3, "principal_values": [-54.4, -38.8, -36.7]}], "localised_orbitals": [{"eV": -0.3, "spin": "up", "filling": 1.0, "share_on_the_near_atoms": 0.47, "largest_shares": {"Si185": 0.08, "Si165": 0.08, "Si170": 0.05, "Si190": 0.05}}, {"eV": -0.1, "spin": "down", "filling": 1.0, "share_on_the_near_atoms": 0.6, "largest_shares": {"Si165": 0.14, "Si185": 0.11, "Si170": 0.06, "Si190": 0.05}}, {"eV": 0.04, "spin": "up", "filling": 1.0, "share_on_the_near_atoms": 0.61, "largest_shares": {"Si165": 0.18, "Si185": 0.17, "Si156": 0.05, "Si200": 0.05}}, {"eV": 0.76, "spin": "down", "filling": 0.0, "share_on_the_near_atoms": 0.63, "largest_shares": {"Si185": 0.19, "Si165": 0.16, "Si200": 0.05, "Si156": 0.05}}, {"eV": 0.92, "spin": "down", "filling": 0.0, "share_on_the_near_atoms": 0.36, "largest_shares": {"Si190": 0.1, "Si170": 0.09, "Si160": 0.04, "Si196": 0.04}}], "included_correction_for_periodic_images_eV": 0.04, "near_atoms_angstrom": {"Si190": [1.64, 0.26, 0.96], "Si170": [0.8, -1.51, -0.97], "Si165": [-0.62, 1.67, -1.17], "Si185": [-1.7, -0.5, 1.21], "Si196": [1.13, 2.21, 2.47], "Si160": [-1.07, -2.24, -2.47], "Si156": [1.14, 2.42, -2.62], "Si200": [-1.23, -2.37, 2.63], "Si192": [2.4, -1.26, 2.63], "Si173": [3.61, 1.16, -0.04], "Si155": [-2.39, 1.27, -2.66], "Si152": [2.46, -1.18, -2.65], "Si175": [-3.62, -1.18, 0.04], "Si195": [-2.47, 1.18, 2.67], "Si172": [1.25, -3.62, 0.03], "Si171": [-1.26, 3.63, -0.04], "Si145": [-1.78, -0.57, -3.99]}}, "change of HSE06's formation energy in a cell of twice the area, eV": 0.02, "higher_forms_without_the_electronic_search": {"HSE06": [{"eV_higher": 0.16, "net_spin_moment_mu_B": 1, "broken_bonds_angstrom": {"Si155–Si165": 2.71, "Si165–Si171": 2.71}}], "r²SCAN": [{"eV_higher": 0.05, "net_spin_moment_mu_B": 1}, {"eV_higher": 0.11, "net_spin_moment_mu_B": 1, "broken_bonds_angstrom": {"Si155–Si165": 2.71, "Si156–Si165": 2.66, "Si165–Si171": 2.71}}]}}, {"charge": "−2", "formation_energy_eV": {"HSE06": 4.77, "HISS": 5.85, "r²SCAN": 4.2}, "in_HSE06": {"net_spin_moment_mu_B": 0, "atoms": [{"atom": "Si190", "bonds_angstrom": {"Si170": 2.627, "Si196": 2.627, "Si192": 2.64}, "bond_angles_degrees": [84.9, 95.1, 179.9], "iao_charge": 0.12, "iao_charge_in_the_clean_stack": 0.0}, {"atom": "Si170", "bonds_angstrom": {"Si172": 2.356, "Si152": 2.361, "Si160": 2.436, "Si190": 2.627}, "bond_angles_degrees": [100.6, 101.6, 106.8, 107.4, 107.7, 131.1], "iao_charge": -0.09, "iao_charge_in_the_clean_stack": 0.0}, {"atom": "Si165", "bonds_angstrom": {"Si171": 2.359, "Si156": 2.361, "Si155": 2.427}, "bond_angles_degrees": [99.9, 101.5, 108.0], "iao_charge": -0.1, "iao_charge_in_the_clean_stack": 0.0}, {"atom": "Si185", "bonds_angstrom": {"Si200": 2.357, "Si195": 2.358, "Si175": 2.426}, "bond_angles_degrees": [100.0, 100.6, 107.7], "iao_charge": -0.11, "iao_charge_in_the_clean_stack": 0.0}, {"atom": "Si173", "bonds_angstrom": {"Si162": 2.356, "Si166": 2.358, "Si183": 2.425}, "bond_angles_degrees": [99.8, 100.8, 107.8], "iao_charge": -0.11, "iao_charge_in_the_clean_stack": 0.0}], "distances_across_the_defect_angstrom": {"Si190–Si170": 2.63, "Si190–Si165": 2.64, "Si190–Si185": 2.66, "Si165–Si185": 3.55, "Si170–Si165": 3.56, "Si170–Si185": 3.56}, "new_bonds_angstrom": {"Si170–Si190": 2.63}, "broken_bonds_angstrom": {"Si173–Si190": 2.66}, "largest_move_of_a_host_atom_angstrom": {"within 5 Å": 1.18, "beyond": 0.25}, "localised_orbitals": [{"eV": 0.16, "spin": "both", "filling": 1.0, "share_on_the_near_atoms": 0.55, "largest_shares": {"Si196": 0.12, "Si170": 0.11, "Si190": 0.05, "Si165": 0.05}}, {"eV": 0.2, "spin": "both", "filling": 1.0, "share_on_the_near_atoms": 0.54, "largest_shares": {"Si173": 0.1, "Si185": 0.1, "Si165": 0.08, "Si192": 0.08}}], "included_correction_for_periodic_images_eV": 0.17, "near_atoms_angstrom": {"Si190": [0.92, 0.3, 0.68], "Si170": [0.77, -1.62, -1.1], "Si165": [-0.38, 1.75, -1.11], "Si185": [-1.52, -0.5, 1.38], "Si196": [1.07, 2.23, 2.47], "Si192": [2.21, -1.14, 2.47], "Si173": [3.36, 1.11, -0.01], "Si160": [-1.06, -2.33, -2.54], "Si155": [-2.26, 1.22, -2.55], "Si175": [-3.47, -1.15, 0.09], "Si200": [-1.24, -2.41, 2.73], "Si156": [1.23, 2.47, -2.68], "Si152": [2.49, -1.22, -2.68], "Si171": [-1.23, 3.65, -0.01], "Si172": [1.26, -3.64, 0.0], "Si195": [-2.47, 1.19, 2.72], "Si145": [-1.75, -0.59, -3.98], "Si166": [3.08, 3.03, -1.36], "Si162": [4.31, -0.58, -1.35], "Si183": [5.31, 1.75, 1.28]}}, "change of HSE06's formation energy in a cell of twice the area, eV": 0.03, "higher_forms_without_the_electronic_search": {"r²SCAN": [{"eV_higher": 0.04, "net_spin_moment_mu_B": 0, "broken_bonds_angstrom": {"Si170–Si172": 2.67}}, {"eV_higher": 0.23, "net_spin_moment_mu_B": 2}]}}], "charges_tried_and_not_held": {"r²SCAN": {"−3": "an electron lay in the stack's own empty states, wholly or in part", "−4": "an electron lay in the stack's own empty states, wholly or in part"}}, "agreement_of_the_functionals": {"formation_energies_of_one_sign": "5 of 5"}, "run_times": ["r²SCAN relaxation in our DFT code, 64 runs (239 to 240 atoms): 43 to 2,961 s each on 16 vCPUs (AMD EPYC, Intel Xeon).", "search of the defect's forms with the learned potential PET-MAD, 2 runs (239 atoms): 397 to 472 s each on 16 vCPUs (AMD EPYC).", "r²SCAN single point with a search for lower states in our DFT code, 6 runs (239 to 240 atoms): 144 to 1,389 s each on 16 vCPUs (AMD EPYC, AMD EPYC 9755, Intel Xeon).", "r²SCAN rough single points on the proposed forms in our DFT code, 5 runs (239 atoms): 122 to 251 s each on 16 vCPUs (AMD EPYC, Intel Xeon).", "r²SCAN relaxation in our DFT code, 5 runs (239 atoms): 13 to 25 s each on one H100.", "relaxations with a learned potential, and not DFT, 10 runs (239 atoms): 4 to 19 s each on one shared H100.", "HSE06 relaxation in our DFT code, 2 runs (240 to 480 atoms): 14 to 33 s each on one H200.", "HSE06 single point with a search for lower states in our DFT code (240 atoms): 37 s on one H200.", "HSE06 relaxation in our DFT code, 10 runs (239 atoms): 223 to 2,171 s each on 32 vCPUs (AMD EPYC, AMD EPYC 9755, Intel Xeon).", "HSE06 single point with a search for lower states in our DFT code, 11 runs (239 atoms): 836 to 2,609 s each on 32 vCPUs (AMD EPYC, Intel Xeon).", "HISS single point with a search for lower states in our DFT code, 5 runs (239 atoms): 963 to 1,852 s each on 32 vCPUs (AMD EPYC, Intel Xeon).", "HISS single point with a search for lower states in our DFT code (240 atoms): 59 s on one H100.", "TASK single point with a search for lower states in our DFT code, 6 runs (239 to 240 atoms): 131 to 1,087 s each on 16 vCPUs (AMD EPYC, Intel Xeon).", "HSE06 relaxation in our DFT code, 5 runs (479 atoms): 41 to 107 s each on one H100."]}